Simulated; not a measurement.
{"formula": "Ca3AgSn3", "space_group": "C2/m", "property": "orbital make-up of the electronic states", "method": {"name": "r²SCAN, with Löwdin's projections of the states", "program": "our DFT code", "known_error": "In our tests on 61 crystals, our DFT code and VASP agreed within 0.05 eV on a centre and 1 point on a share nine times in ten, but another choice of orbitals often changes a share by 10 to 60% of itself, and typically moves a centre by 0.1 eV, or by 0.3 for an early metal's d and 0.7 for a metal's p."}, "notes": ["Our DFT code projects the states on free atoms' orbitals, made orthogonal by Löwdin's method, and our own script averages over energy, so counts and shares are approximate.", "A shell's centre is the mean energy of the middle 80% of its filled states, over all its element's atoms, and its marks are the means around their 10% and 90% points. Its count includes its share of the bonds, so a formally empty shell has one too.", "Energies are from the Fermi level, and states are counted down to −12 eV, or −17 for Sn 5s and Sn 5p. A shell may have gaps between its marks, so its centre is a mean and needn't be a level. Weight in a distant band can pull a mark far out, and the centre too.", "Densities of states are of both spins, and are converged to about 5%, except beside narrow peaks and in dips. Those at the Fermi level are averaged over about 0.1 eV, so beside a steep edge they take in its tail.", "The rest of the states lies in shells that aren't named, such as most elements' outer s, or in no orbital, as between the atoms. Most metals' empty p shells aren't projected on, so their neighbours' counts and shares take in part of that weight.", "The empty d shell of Ca is projected on for the shares, and not for the counts.", "The d shell of Ca is wide enough to take in part of the neighbours' states, so its weight at the Fermi level can be too high.", "These states are calculated without spin–orbit coupling, which would split Sn 5p."], "values": {"filled_shells": {"Ag 4d": {"electrons_per_atom": 9.8, "centre_eV": -5.1, "lower_mark_eV": -5.6, "upper_mark_eV": -4.5}, "Sn 5s": {"electrons_per_atom": 1.6, "centre_eV": -7.35, "lower_mark_eV": -9.1, "upper_mark_eV": -3.5}, "Sn 5p": {"electrons_per_atom": 3.7, "centre_eV": -2.07, "lower_mark_eV": -5.0, "upper_mark_eV": -0.6}}, "states_at_the_fermi_level_per_eV_per_atom": 0.24, "mean_states_per_eV_per_atom_in_ranges_from_the_fermi_level": {"−1.5 to 0 eV": 0.52, "−0.3 to 0 eV": 0.31, "0 to 0.3 eV": 0.19, "0 to 1.5 eV": 0.42}, "shares_at_the_fermi_level_percent": {"Sn 5p": 55, "Ca 3d": 34, "Ag 4d": 3, "Sn 5s": 2, "the rest": 6}, "states_at_the_fermi_level_per_eV_per_atom_of_its_element": {"Ca 3d": 0.19, "Ag 4d": 0.054, "Sn 5s": 0.011, "Sn 5p": 0.31}}, "structure": {"cell": {"a": 11.376, "b": 4.757, "c": 15.361, "beta": 109.45}, "sites": [["Ca", "4i", 0.0408, 0, 0.3858], ["Ca", "4i", 0.0969, 0, 0.9197], ["Ca", "4i", 0.2375, 0, 0.2297], ["Ag", "4i", 0.2563, 0, 0.608], ["Sn", "4i", 0.3682, 0, 0.4536], ["Sn", "4i", 0.3838, 0, 0.924], ["Sn", "4i", 0.4725, 0, 0.7658]], "relaxed_in": "r²SCAN", "starting_structure": "a calculated one from the Alexandria database"}, "ground_state": {"method": "r²SCAN", "program": "our DFT code", "energy_above_hull_meV_per_atom": 0, "magnetic_order": "none"}, "notes_on_the_results": {"notes": ["Within 1.5 eV of the Fermi level the density of states, per eV and atom and averaged over about 0.1 eV, is highest (0.71) at −1.25 eV. Within 1.5 eV of the Fermi level it is lowest (0.18) at +0.30 eV."]}, "run_times": {"this_property": ["Our DFT code, r²SCAN single point with density of states, 2 runs (14 atoms, 8×8×8 k-mesh, 15×15×15 k-mesh for the density of states): 3.2 to 3.9 min each on 16 vCPUs (AMD EPYC).", "Of these, the runs added for the analysis of the shells (methods run: r²SCAN) used 52 vCPU-minutes.", "Of these, the runs added for the analysis of the Fermi level (methods run: r²SCAN) used 63 vCPU-minutes.", "A calculation may also rest on runs that weren't added for it."]}}